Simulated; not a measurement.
{"formula": "ScCoGe", "space_group": "P-62m", "property": "optical response and colour of a metal", "method": {"name": "r²SCAN", "program": "dft", "known_error": "In our tests on 21 metals, its reflectance near 633 nm missed the measured one by 4 percentage points in the median, but by 19 to 28 in copper, TiN and AuAl₂, and in an earlier test by 38 in VN."}, "notes": ["The spectrum is that of independent particles, without local fields or spin–orbit coupling. The free electrons' damping isn't calculated, but taken as 0.1 eV. The transitions between bands are smeared by 0.1 eV, and their lifetimes, which would smooth peaks and dips, are left out.", "A reflectance is a flat surface's at normal incidence, and the colour is that of its mirror reflection in daylight. They and ε are means over polarisations. The film is free-standing and has that mean ε, and the sunlight is AM1.5G. The sphere is far smaller than the wavelength, and a value for a range is a mean over photon energy. The dip is the lowest clear local minimum from 390 to 750 nm, and its place is only rough.", "These are the figures of the magnetic order that is given, and can change much with that order. The plasma energy and colour can be far off if the moments are false. Its magnetic order, with its orbitals, has less symmetry than the structure, and so adds to any difference between polarisations. Domains, or warmth, would average that part out.", "The lowest plasmon is taken as the first energy at which ε₁ rises through zero with an ε₂ under 2, or under 5 if that zero is sharp. The strongest peak of energy loss can lie far higher. Over 8 eV ε₁ often grazes zero, so the plasmon can be many eV wide, and another zero could have counted. Its energy hasn't been tested against measurement.", "The remaining notes are on the crystal's structure and ground state.", "r²SCAN puts the magnetic metals Cr, Fe and Co too low in energy beside many of their compounds, so one that has been made can seem unstable, most of all where that element is among its competing phases.", "r²SCAN can give a metal moments that are too large, or that the real one lacks, and can choose the wrong order."], "caution": "The crystal's structure or ground state is in some doubt; see the notes after the results.", "structure": {"cell": {"a": 6.617, "c": 3.705}, "sites": [["Sc", "3f", 0.4149, 0, 0], ["Co", "3g", 0.7573, 0, 0.5], ["Ge", "1a", 0, 0, 0], ["Ge", "2d", "1/3", "2/3", 0.5]], "relaxed_in": "r²SCAN", "starting_structure": "a calculated one from the Open Quantum Materials Database"}, "values": {"unscreened_plasma_energy_of_free_electrons_eV": 2.45, "polarisation_of_plasmon_and_onset": "along c", "lowest_plasmon_eV": 17.06, "interband_onset_eV": null, "reflectance_percent": {"450 nm": 50, "550 nm": 47, "633 nm": 49, "650 nm": 49}, "permittivity_at_633_nm": {"ε1": 8.4, "ε2": 19}, "dip_in_reflectance": {"wavelength_nm": 570, "reflectance_percent": 46}, "interband_ε2": {"0.5 eV": 18, "0.75 eV": 24, "1 eV": 21, "1.25 eV": 20, "1.5 eV": 19, "2 eV": 18, "3 eV": 17, "5 eV": 8.6}, "colour_CIELAB": {"L*": 75, "a*": 1, "b*": -2, "C*": 3}, "sunlight_absorbed_by_an_opaque_piece_percent": 50, "daylight_through_a_10_nm_film_percent": 24, "width_of_hyperbolic_range_eV": null, "absorption_of_a_small_sphere_in_water_um2_per_um3": {"400 to 700 nm": 12, "700 to 1350 nm": 4.5}, "mean_interband_ε2_from_800_to_2500_nm": 21}, "ground_state": {"method": "r²SCAN", "program": "dft", "energy_above_hull_meV_per_atom": 21, "magnetic_order": "ferrimagnetic", "kind_of_order_is_decided_in_this_method": false}, "notes_on_the_results": {"notes": ["The free electrons' plasma energy is 2.45 eV (1.2 across c and 3.9 along c). The plasmon is given for light polarised along c, where the crystal conducts best. That polarisation's ε₁ first rises through zero at 1.15 eV, but with an ε₂ of 19 that is too damped to count as a plasmon. The lowest zero that is sharp, or has little loss, is the plasmon at 17.06 eV.", "Up to 8 eV, the mean ε₂ of the transitions between bands has a local peak of 24 at 0.8 eV. For light polarised along c, the ε₂ of the transitions between bands is already over 1 at 0.3 eV, the lowest energy that is looked at, so no onset is given. A clear window, in which it stays under 1 just above the plasmon, is looked for only where the plasmon lies under 5 eV.", "The absorption of a small sphere of it in water has no strong, clear peak between 0.5 and 5 eV, but rises to 48 μm² per μm³ by 5 eV. The sphere's plasmon needs ε₁ near −3.5 and a small ε₂.", "From 0.3 eV, the lowest energy that is looked at, to 0.50 eV the crystal is hyperbolic: ε₁ is negative for one polarisation and positive for another, and in both larger in size than ε₂. The loss matters least at 0.32 eV, where ε is 21 + 19i across c and −111 + 80i along c. Its upper end is set by the negative ε₁, and just beyond it ε is −31 + 33i along c.", "The order of its spins splits polarisations that the structure makes alike, so its contrast between polarisations and any hyperbolic range may owe something to that order, and aren't given as values.", "The remaining notes are on the crystal's structure and ground state.", "The crystal lies 21 meV per atom above another structure of this formula, one from the Materials Project in space group Pnma.", "The magnetic order is undecided, since the lowest states are too close to rank with confidence.", "A non-collinear magnetic order, of which none was calculated, is likely to be lower.", "In its magnetic order, a distortion shifts atoms by up to 0.01 Å, which is averaged out in the structure that is given."]}, "run_times": {"this_property": ["r²SCAN single point with independent-particle optics (9 atoms, 704 k-points, 352-point k-mesh for the optics, 137 bands, k·p interpolation between the k-points, spin-polarised): 1.8 min on 16 vCPUs (AMD EPYC)."]}}